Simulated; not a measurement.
{"series": "Adatoms on Al(111) with W in a quarter of its top layer", "what_changes": "the adatom", "about": "These values are gathered from the members' own records, and the series may have further members that aren't given here. A pair of members is compared in the methods that have both. The methods disagree on it if two put it in opposite orders, each by more than any stated margin, and it's otherwise too close to tell if one is within that margin. Signs are counted likewise. A percentage is null where the mean size is within the margin. Agreement between methods doesn't show that they're right.", "quantities": [{"quantity": "barrier for hopping, in the easiest direction, in eV", "methods_and_checks": ["Plane-wave PAW in the DFT code. Sites and paths were searched on a learned potential that was corrected to each member's first method, and were converged in every semilocal one, while any hybrid's values are single points. A barrier for hopping is the highest saddle on the lowest route that was found from the adatom's lowest site to a copy of it, less that site's energy. On flat faces, mostly of metals, r²SCAN+rVV10's barriers have a median error of 26% against 87 measurements, which misses our mark of 20%. No strained, capped, alloyed or partly covered metal was among them."], "members": [{"member": "Al", "r²SCAN+rVV10": 0.678, "PBEsol": 0.669, "RPBE": 0.594}, {"member": "Co", "note": "Its own record lists a doubt, and the adatom is only metastable on the surface. A rearranged structure has an adsorption energy of -4.75 eV in r²SCAN+rVV10.", "r²SCAN+rVV10": 0.695, "PBEsol": 1.524, "RPBE": 1.2}, {"member": "Cu", "note": "Its own record lists a doubt, and the adatom is only metastable on the surface. A rearranged structure has an adsorption energy of -3.57 eV in r²SCAN+rVV10.", "r²SCAN+rVV10": 0.383, "PBEsol": 0.433, "RPBE": 0.341}, {"member": "Mo", "note": "Its own record lists a doubt.", "r²SCAN+rVV10": 1.704, "PBEsol": 2.376, "RPBE": 2.189}, {"member": "W", "note": "Its own record lists a doubt.", "r²SCAN+rVV10": 2.115, "PBEsol": 2.226, "RPBE": 2.152}], "agreement": {"margin": 0.02, "all methods": {"on_each_member's_sign": {"agree": 5, "disagree": 0}, "on_each_pair's_order": {"agree": 8, "disagree": 1, "too_close_to_tell": 1}}, "PBEsol against r²SCAN+rVV10": {"on_each_member's_sign": {"agree": 5, "disagree": 0}, "on_each_pair's_order": {"agree": 8, "disagree": 1, "too_close_to_tell": 1}, "mean_difference": 0.331, "mean_absolute_difference_as_percent_of_the_mean_size": 30.0, "mean_absolute_difference_in_changes_between_members_as_percent_of_their_mean_size": 51.2}, "RPBE against r²SCAN+rVV10": {"on_each_member's_sign": {"agree": 5, "disagree": 0}, "on_each_pair's_order": {"agree": 8, "disagree": 1, "too_close_to_tell": 1}, "mean_difference": 0.18, "mean_absolute_difference_as_percent_of_the_mean_size": 20.7, "mean_absolute_difference_in_changes_between_members_as_percent_of_their_mean_size": 38.0}}}, {"quantity": "barrier for exchange with a surface atom, in eV", "methods_and_checks": ["Plane-wave PAW in the DFT code. Sites and paths were searched on a learned potential that was corrected to each member's first method, and were converged in every semilocal one, while any hybrid's values are single points. In an exchange the adatom takes a surface atom's place, and that atom becomes the adatom. On flat faces, mostly of metals, r²SCAN+rVV10's barriers have a median error of 26% against 87 measurements, which misses our mark of 20%. No strained, capped, alloyed or partly covered metal was among them."], "members": [{"member": "Al", "r²SCAN+rVV10": 0.139, "PBEsol": 0.043, "RPBE": 0.023}, {"member": "Co", "note": "Its own record lists a doubt, and the adatom is only metastable on the surface. A rearranged structure has an adsorption energy of -4.75 eV in r²SCAN+rVV10.", "r²SCAN+rVV10": 0.317, "PBEsol": 0.207, "RPBE": 0.243}, {"member": "Cu", "note": "Its own record lists a doubt, and the adatom is only metastable on the surface. A rearranged structure has an adsorption energy of -3.57 eV in r²SCAN+rVV10.", "r²SCAN+rVV10": 0.248, "PBEsol": 0.11, "RPBE": 0.195}, {"member": "Mo", "note": "Its own record lists a doubt.", "r²SCAN+rVV10": 0.866, "RPBE": 0.845}, {"member": "W", "note": "Its own record lists a doubt.", "r²SCAN+rVV10": 0.454, "PBEsol": 0.466, "RPBE": 0.516}], "agreement": {"margin": 0.02, "all methods": {"on_each_member's_sign": {"agree": 5, "disagree": 0}, "on_each_pair's_order": {"agree": 10, "disagree": 0}}, "RPBE against r²SCAN+rVV10": {"on_each_member's_sign": {"agree": 5, "disagree": 0}, "on_each_pair's_order": {"agree": 10, "disagree": 0}, "mean_difference": -0.0404, "mean_absolute_difference_as_percent_of_the_mean_size": 16.1, "mean_absolute_difference_in_changes_between_members_as_percent_of_their_mean_size": 24.6}, "PBEsol against r²SCAN+rVV10": {"on_each_member's_sign": {"agree": 4, "disagree": 0}, "on_each_pair's_order": {"agree": 6, "disagree": 0}, "mean_difference": -0.083, "mean_absolute_difference_as_percent_of_the_mean_size": 30.7, "mean_absolute_difference_in_changes_between_members_as_percent_of_their_mean_size": 45.8}}}, {"quantity": "adsorption energy, in eV", "methods_and_checks": ["Plane-wave PAW in the DFT code. Sites and paths were searched on a learned potential that was corrected to each member's first method, and were converged in every semilocal one, while any hybrid's values are single points. An adsorption energy is from the clean slab and the free atom, and is negative where the atom binds. Against 26 measured adsorption energies of metal atoms, nearly all on metals, r²SCAN+rVV10's median error is 26% (0.53 eV; always guessing the measured median gives 15%), and it binds too strongly in 21. That misses our mark of 10%."], "members": [{"member": "Al", "r²SCAN+rVV10": -3.026, "PBEsol": -3.163, "RPBE": -2.582}, {"member": "Co", "note": "Its own record lists a doubt, and the adatom is only metastable on the surface. A rearranged structure has an adsorption energy of -4.75 eV in r²SCAN+rVV10.", "r²SCAN+rVV10": -3.647, "PBEsol": -5.198, "RPBE": -3.842}, {"member": "Cu", "note": "Its own record lists a doubt, and the adatom is only metastable on the surface. A rearranged structure has an adsorption energy of -3.57 eV in r²SCAN+rVV10.", "r²SCAN+rVV10": -3.212, "PBEsol": -3.351, "RPBE": -2.553}, {"member": "Mo", "note": "Its own record lists a doubt.", "r²SCAN+rVV10": -3.752, "PBEsol": -5.205, "RPBE": -4.051}, {"member": "W", "note": "Its own record lists a doubt.", "r²SCAN+rVV10": -5.144, "PBEsol": -6.411, "RPBE": -5.217}], "agreement": {"margin": 0.02, "all methods": {"on_each_member's_sign": {"agree": 5, "disagree": 0}, "on_each_pair's_order": {"agree": 8, "disagree": 1, "too_close_to_tell": 1}}, "PBEsol against r²SCAN+rVV10": {"on_each_member's_sign": {"agree": 5, "disagree": 0}, "on_each_pair's_order": {"agree": 9, "disagree": 0, "too_close_to_tell": 1}, "mean_difference": -0.909, "mean_absolute_difference_as_percent_of_the_mean_size": 24.2, "mean_absolute_difference_in_changes_between_members_as_percent_of_their_mean_size": 86.7}, "RPBE against r²SCAN+rVV10": {"on_each_member's_sign": {"agree": 5, "disagree": 0}, "on_each_pair's_order": {"agree": 9, "disagree": 1}, "mean_difference": 0.107, "mean_absolute_difference_as_percent_of_the_mean_size": 8.9, "mean_absolute_difference_in_changes_between_members_as_percent_of_their_mean_size": 53.5}}}]}